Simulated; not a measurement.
{"formula": "NbGa2Al", "space_group": "I-4m2", "property": "surface energy and work function", "of": {"face": "(1 1 2)", "termination": "NbGa2Al, with NbGa2Al at 2.28 Å beneath it as cut"}, "method": {"name": "r²SCAN on a slab", "program": "dft", "known_error": "In our r²SCAN tests, work functions were 0.2 eV too low on average and up to 0.7 (37 faces of 16 crystals), and five elements' mean surface energies within 21% of measurement; compounds' are untested."}, "notes": ["The surface stress is rough: in our test on one face of a metal, it went from 0.8 to 1.9 N/m with the mesh and the thickness.", "The cut breaks 14.6 Ga–Al (2.68 to 2.89 Å), 14.6 Nb–Ga (2.68 to 2.89 Å), 7.3 Ga–Ga (2.89 Å) and 7.3 Nb–Al (2.89 Å) bonds per nm², for the two new faces together.", "The slab is bare and stoichiometric. A learned potential (PET-OMat) chose its cut and starting positions, from which r²SCAN relaxed it. A reconstruction may have been missed, and no other thickness was tried."], "structure": {"cell": {"a": 3.796, "c": 8.698}, "sites": [["Nb", "2a", 0, 0, 0], ["Ga", "2b", 0, 0, 0.5], ["Ga", "2c", 0, 0.5, 0.25], ["Al", "2d", 0, 0.5, 0.75]], "relaxed_in": "r²SCAN", "starting_structure": "a calculated one from the Alexandria database", "slab": {"atoms": 28, "thickness_A": 16.0, "surface_cell": {"a": 5.11, "b": 5.37, "gamma": 90.0}}}, "values": {"surface_energy_J_per_m2": 1.56, "work_function_eV": 4.27, "tensile_surface_stress_averaged_over_directions_N_per_m": 2.8, "outer_atoms_move_out_from_slab_middle_A": {"Ga": {"least": 0.02, "greatest": 0.31}, "Nb": -0.09, "Al": 0.01}}, "ground_state": {"method": "r²SCAN", "program": "dft", "energy_above_hull_meV_per_atom": 0, "magnetic_order": "none"}, "run_times": {"this_property": ["The learned potential PET-OMat, first guess at the structure, which DFT may not use (4 atoms): 8 s on 4 vCPUs (AMD EPYC).", "The learned potential PET-OMat, screening and relaxations of candidate slabs, 3 runs (at most 112 atoms): from 17 s (1 face) to 60 s (13 faces) on 16 vCPUs, summing to 1.9 min.", "r²SCAN relaxation in a fixed cell, 4 runs (cell with vacuum): from 16 s (16 atoms, 100 k-points, 6 steps) to 56 s (32 atoms, 40 k-points, 6 steps) on 16 vCPUs (AMD EPYC), summing to 2.4 min.", "r²SCAN single point, 5 runs: from 20 s (16 atoms, 225 k-points, cell with vacuum) to 98 s (32 atoms, 88 k-points, cell with vacuum) on 16 vCPUs (AMD EPYC), summing to 3.6 min.", "r²SCAN single point, 3 runs (4 atoms): from 14 s (15×15×15 k-mesh) to 77 s (3,509 k-points) on 4 vCPUs, summing to 2.0 min.", "Together these used 2.2 vCPU-hours.", "These runs were for 4 cuts of its faces together."]}}